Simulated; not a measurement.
{"formula": "TiNiRhAu", "space_group": "Pmmm", "property": "orbital make-up of the electronic states", "method": {"name": "r²SCAN, with Löwdin's projections of the states", "program": "our DFT code", "known_error": "In our tests on 61 crystals, our DFT code and VASP agreed within 0.05 eV on a centre and 1 point on a share nine times in ten, but another choice of orbitals often changes a share by 10 to 60% of itself, and typically moves a centre by 0.1 eV, or by 0.3 for an early metal's d and 0.7 for a metal's p."}, "notes": ["Our DFT code projects the states on free atoms' orbitals, made orthogonal by Löwdin's method, and our own script averages over energy, so counts and shares are approximate.", "A shell's centre is the mean energy of the middle 80% of its filled states, over all its element's atoms, and its marks are the means around their 10% and 90% points. Its count includes its share of the bonds, so a formally empty shell has one too.", "Energies are from the Fermi level, and states are counted down to −12 eV, or −17 for Ti 3d. A shell may have gaps between its marks, so its centre is a mean and needn't be a level. Weight in a distant band can pull a mark far out, and the centre too.", "Densities of states are of both spins, and are converged to about 5%, except beside narrow peaks and in dips. Those at the Fermi level are averaged over about 0.1 eV, so beside a steep edge they take in its tail.", "The rest of the states lies in shells that aren't named, such as most elements' outer s, or in no orbital, as between the atoms. Most metals' empty p shells aren't projected on, so their neighbours' counts and shares take in part of that weight.", "These states are calculated without spin–orbit coupling, which would split Au 5d."], "values": {"filled_shells": {"Ti 3d": {"electrons_per_atom": 2.8, "centre_eV": -3.12, "lower_mark_eV": -6.3, "upper_mark_eV": -1.2}, "Ni 3d": {"electrons_per_atom": 8.9, "centre_eV": -1.99, "lower_mark_eV": -3.9, "upper_mark_eV": -1.0}, "Rh 4d": {"electrons_per_atom": 8.4, "centre_eV": -3.21, "lower_mark_eV": -5.8, "upper_mark_eV": -1.3}, "Au 5d": {"electrons_per_atom": 9.5, "centre_eV": -5.94, "lower_mark_eV": -6.9, "upper_mark_eV": -3.2}}, "states_at_the_fermi_level_per_eV_per_atom": 0.15, "mean_states_per_eV_per_atom_in_ranges_from_the_fermi_level": {"−1.5 to 0 eV": 0.76, "−0.3 to 0 eV": 0.086, "0 to 0.3 eV": 0.66, "0 to 1.5 eV": 1.36}, "shares_at_the_fermi_level_percent": {"Ti 3d": 51, "Ni 3d": 15, "Rh 4d": 9, "Au 5d": 4, "the rest": 20}, "states_at_the_fermi_level_per_eV_per_atom_of_its_element": {"Ti 3d": 0.31, "Ni 3d": 0.092, "Rh 4d": 0.057, "Au 5d": 0.023}}, "structure": {"cell": {"a": 3.672, "b": 3.75, "c": 4.062}, "sites": [["Ti", "1a", 0, 0, 0], ["Ni", "1d", 0.5, 0, 0.5], ["Rh", "1f", 0.5, 0.5, 0], ["Au", "1g", 0, 0.5, 0.5]], "relaxed_in": "r²SCAN", "starting_structure": "a calculated one from the Alexandria database"}, "ground_state": {"method": "r²SCAN", "program": "our DFT code", "energy_above_hull_meV_per_atom": 19, "magnetic_order": "none"}, "notes_on_the_results": {"notes": ["Within 1.5 eV of the Fermi level the density of states, per eV and atom and averaged over about 0.1 eV, is highest (1.95) at +1.00 eV. It stays above half of that from +0.23 to +1.28 eV. Within 1.5 eV of the Fermi level it is lowest (0.073) at −0.25 eV."]}, "run_times": {"this_property": ["Our DFT code, r²SCAN single point with density of states (4 atoms, 900 k-points, 5,184-point k-mesh for the density of states): 37 s on 4 vCPUs (AMD EPYC)."]}}